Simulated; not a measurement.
{"title": "H₂O breaking the Si–Ge dimer bond of (*GeH)(*Si)₂Si(OH), on Si₀.₅Ge₀.₅(100), with OH on each dimer's Si and H on its Ge, on alternate sides of the row, at site 6", "sort": "cleavage of a dimer bond", "process": "chemical etching, by neutral molecules or atoms in a vacuum, with no ions, light or solvent", "equation": "(*GeH)(*Si)₂Si(OH) + H₂O(g) → (*Si)₂Si(OH)₂ + *GeH₂", "notation": "A star marks an atom that is bound to the rest of the solid, a dot a dangling bond, and (g) one molecule or atom in the gas.", "surface": "Si₀.₅Ge₀.₅(100), with OH on each dimer's Si and H on its Ge, on alternate sides of the row.", "molecules": ["H₂O, water"], "series": [{"series": "A molecule breaks one of a surface atom's bonds (the proton's relay: none; the surface: Si₀.₅Ge₀.₅(100), with OH on each dimer's Si and H on its Ge, on alternate sides of the row; the site: 6; the bond: to *GeH (a dimer bond); the atom's end groups: (OH); the atom's bonds to the solid: 3)", "what_changes": "the etchant", "here": "H₂O"}, {"series": "A molecule breaks one of a surface atom's bonds (the etchant: H₂O; the surface: Si₀.₅Ge₀.₅(100), with OH on each dimer's Si and H on its Ge, on alternate sides of the row; the site: 6; the bond: to *GeH (a dimer bond); the atom's end groups: (OH); the atom's bonds to the solid: 3)", "what_changes": "the proton's relay", "here": "none"}, {"series": "A molecule breaks one of a surface atom's bonds (the etchant: H₂O; the proton's relay: none; the surface: Si₀.₅Ge₀.₅(100), with OH on each dimer's Si and H on its Ge, on alternate sides of the row; the site: 6; the atom's end groups: (OH); the atom's bonds to the solid: 3; the kind of bond: one to the solid)", "what_changes": "the bond", "here": "to *GeH (a dimer bond)"}, {"series": "A molecule breaks one of a surface atom's bonds (the etchant: H₂O; the proton's relay: none; the atom's end groups: (OH); the atom's bonds to the solid: 3; the kind of bond: one to the solid)", "what_changes": "the surface and its site, and where an atom has unlike bonds the one that breaks", "here": "Si₀.₅Ge₀.₅(100), with OH on each dimer's Si and H on its Ge, on alternate sides of the row; site 6; (*GeH)(*Si)₂Si(OH); bond to *GeH (a dimer bond)"}], "method": {"slab": "The slab was cut from the bulk crystal, with 7 atomic layers and an H-capped back. The lowest 2 layers and their H are held. The best arrangements from annealing with the learned potential PET-MAD-S were at most 0.01 eV lower in DFT. For this record DFT relaxed all but the 32 held atoms of the slab's 84 (Ge₂₈Si₂₈H₂₄O₄), in a periodic cell of 11.07 by 11.07 Å at 90° (1.22 nm²) that is 27.5 Å high.", "dft": "Plane-wave PAW DFT, with a cutoff of 540 eV (around which the plane waves fade out), a 2×2 mesh of k-points shifted from Γ by 0.5 and 0.5 of a step, Gaussian smearing of 0.01 eV and a dipole correction. Each gas is one molecule in a box, at the same cutoff. Structures were converged on r²SCAN+rVV10's own forces, to 0.03 eV/Å unless a doubt says otherwise, by our optimiser, in which a learned potential only chooses the next point. Each energy is then a single point with a search for lower electronic states, magnetic ones included. The values in HSE06-D3(BJ), rev-vdW-DF2, RPBE and ωB97M-V are such single points on r²SCAN+rVV10's structures, and not those methods' own minima or saddles. RPBE has no dispersion term, so can put a state that dispersion binds, as it does a large adsorbed molecule, far too high.", "search": "Paths were searched with the potential PET-MAD (PET-MAD-S 1.6, learned from r²SCAN without spin), with D3(BJ) added. From 1 choice of reacting atoms it relaxed 176 poses with the bonds half made, tried to climb from 26 of them to saddles, and drove the bonds from 16 other starts, and found 37 paths, repeats included. 2 of the lowest paths were then tried in DFT. The record gives one that runs downhill from the gas if there is one, and otherwise the lowest, preferring those without side reactions. Each saddle has a negative curvature in DFT, and was followed down on both sides. A lower path, or another reaction altogether, may exist. Any barrier between the gas and the path's start wasn't searched for in DFT. Beside those counts, a second search from 34 new starts, with another learned potential, offered DFT no further path. The lowest product was also sought by a second search, from new starts.", "zero_point_terms": "They are harmonic, from the vibrations of 12 atoms at and around the reacting bonds, with all the others held.", "warnings": "The optimiser's points go through the program's interface for dynamics, which can warn of a trajectory's energy whenever the search jumps to an unrelated structure. A real change of electronic state at a given structure shows against its single point, and is then listed as a doubt."}, "known_errors": ["Where 17 saddles from the same search were set against experiments, mostly for small molecules on silicon and metals, r²SCAN+rVV10's energy from the gas was off by 0.38 eV on average (70% of their mean size), and too low in 16. Against seven measured activation energies of eliminations from silanes, halodisilanes and germanes in the gas, r²SCAN+rVV10 with zero-point terms was off by 0.18 eV on average (8%), and missed our mark on the changes between like reactions (0.28 eV off, or about 100% of their mean size). On those molecules ωB97M-V (7%) and CCSD(T) (5%) met our marks. The highest step of one atom's removal didn't predict the measured activation energies of eight whole etches of Si and SiO₂, and missed our mark. Three of those, all by halogens or their atoms, had a stage for which no path to a stable product was found, and the other five were off by 0.8 eV on average (about 80%).", "In a random 44 steps with a whole barrier, a harder search from another seed moved that by a mean 0.04 eV (3%), and lowered no highest saddle by over 0.05 eV, but in two it found only a barrier 0.3 or 0.5 eV (5 or 48%) higher. Of eight with a partial or stray path, it lowered one by 1.05 eV (75% of those barriers' mean). Of 11 with no barrier, it gave a saddle in one. ", "Energies are electronic ones, extrapolated to no smearing, with no zero-point, thermal or entropy terms and no spin–orbit coupling. They hold for this slab and coverage, and the slab's size wasn't varied for this case."], "doubts": ["The alloy is one random arrangement, with each layer half Ge and every dimer Si–Ge, whereas Ge gathers at a real face."], "reacting_bonds": {"mechanism_searched": "The reacting Si atom gains OH, and the Ge atom from which it parts gains H.", "site_and_mechanism": "directly", "bonds_to_form": ["Si55–O85", "Ge54–H86"], "bonds_to_break": ["O85–H86", "Si55–Ge54"]}, "outcome": "One saddle was found on the path.", "values": [{"quantity": "barrier", "definition": "The energy of the saddle less that of the adsorbed complex. The path itself starts 0.09 eV above the latter, and no barrier between those two was calculated.", "eV": {"r²SCAN+rVV10": 1.3, "HSE06-D3(BJ)": 1.35, "rev-vdW-DF2": 1.26, "RPBE": 1.4, "ωB97M-V": 1.35}, "agreement": "The slab's 4 methods with dispersion span 0.09 eV, or 7% of r²SCAN+rVV10's value.", "zero_point_term_to_add_eV": {"r²SCAN+rVV10": -0.02}}, {"quantity": "saddle's energy from the gas", "definition": "The energy of the saddle less that of the reactants apart. It's negative where the saddle lies below the gas's level.", "eV": {"r²SCAN+rVV10": 0.66, "HSE06-D3(BJ)": 0.74, "rev-vdW-DF2": 0.67, "RPBE": 1.22, "ωB97M-V": 0.74}, "agreement": "The slab's 4 methods with dispersion agree on the sign, and span 0.08 eV, or 12% of r²SCAN+rVV10's value. RPBE, without dispersion, has the same sign as r²SCAN+rVV10.", "zero_point_term_to_add_eV": {"r²SCAN+rVV10": 0.07}}, {"quantity": "reverse barrier", "definition": "The energy of the saddle less that of the path's end.", "eV": {"r²SCAN+rVV10": 1.74, "HSE06-D3(BJ)": 1.67, "rev-vdW-DF2": 1.59, "RPBE": 1.56, "ωB97M-V": 1.88}, "agreement": "The slab's 4 methods with dispersion span 0.29 eV, or 17% of r²SCAN+rVV10's value.", "zero_point_term_to_add_eV": {"r²SCAN+rVV10": 0.06}}, {"quantity": "adsorption energy", "definition": "The energy of the adsorbed complex less that of the reactants apart. It's negative where the gas binds, before it reacts. Only places near the reacting sites were searched.", "eV": {"r²SCAN+rVV10": -0.64, "HSE06-D3(BJ)": -0.6, "rev-vdW-DF2": -0.58, "RPBE": -0.18, "ωB97M-V": -0.61}, "agreement": "The slab's 4 methods with dispersion agree on the sign, and span 0.06 eV, or 9% of r²SCAN+rVV10's value. RPBE, without dispersion, has the same sign as r²SCAN+rVV10.", "zero_point_term_to_add_eV": {"r²SCAN+rVV10": 0.08}}, {"quantity": "reaction energy", "definition": "The energy of the path's end less that of the reactants apart. It's negative where the step releases energy. The product is the minimum in which this path ends, and may not be the lowest.", "eV": {"r²SCAN+rVV10": -1.08, "HSE06-D3(BJ)": -0.93, "rev-vdW-DF2": -0.92, "RPBE": -0.34, "ωB97M-V": -1.13}, "agreement": "The slab's 4 methods with dispersion agree on the sign, and span 0.21 eV, or 19% of r²SCAN+rVV10's value. RPBE, without dispersion, has the same sign as r²SCAN+rVV10.", "zero_point_term_to_add_eV": {"r²SCAN+rVV10": 0.0}}], "rate_constants": {"about": "log₁₀ of rates in s⁻¹ over one saddle at one site, by harmonic transition-state theory. Each takes its method's energies, and r²SCAN+rVV10's quantum vibrations of the atoms that the zero-point terms cover, with those under 50 cm⁻¹ raised to that. The spread is that of the methods with dispersion. It isn't the whole error, since tunnelling, other paths, anharmonic motion and the other atoms' entropy are left out. None is given where a barrier is too low for the theory, or from a molecule that the method binds by under 3kT. They haven't been checked against measurements, and aren't rates of growth or etching.", "tables": [{"of": "From the gas over the saddle. It's for a free site and an ideal gas at 1 Torr, and holds while adsorbed molecules mostly desorb again. None is given where they would mostly fill the site.", "rates": [{"celsius": 25, "log10_per_second": {"r²SCAN+rVV10": -9.6, "HSE06-D3(BJ)": -11.0, "rev-vdW-DF2": -9.9, "RPBE": -19.2, "ωB97M-V": -11.1}, "spread_in_decades": 1.5}, {"celsius": 250, "log10_per_second": {"r²SCAN+rVV10": -4.5, "HSE06-D3(BJ)": -5.3, "rev-vdW-DF2": -4.7, "RPBE": -10.0, "ωB97M-V": -5.4}, "spread_in_decades": 0.9}, {"celsius": 600, "log10_per_second": {"r²SCAN+rVV10": -1.7, "HSE06-D3(BJ)": -2.2, "rev-vdW-DF2": -1.8, "RPBE": -5.0, "ωB97M-V": -2.2}, "spread_in_decades": 0.5}]}, {"of": "From the adsorbed complex over the saddle. The molecule can desorb instead, so this doesn't rank gases by how readily they react.", "rates": [{"celsius": 25, "log10_per_second": {"r²SCAN+rVV10": -9.5, "HSE06-D3(BJ)": -10.3, "rev-vdW-DF2": -8.8, "RPBE": -11.2, "ωB97M-V": -10.3}, "spread_in_decades": 1.5}, {"celsius": 250, "log10_per_second": {"r²SCAN+rVV10": -0.3, "HSE06-D3(BJ)": -0.7, "rev-vdW-DF2": 0.2, "RPBE": null, "ωB97M-V": -0.7}, "spread_in_decades": 0.9}, {"celsius": 600, "log10_per_second": {"r²SCAN+rVV10": 4.6, "HSE06-D3(BJ)": 4.4, "rev-vdW-DF2": 4.9, "RPBE": null, "ωB97M-V": 4.4}, "spread_in_decades": 0.5}]}, {"of": "Backwards from the path's end over the saddle.", "rates": [{"celsius": 25, "log10_per_second": {"r²SCAN+rVV10": -18.2, "HSE06-D3(BJ)": -17.0, "rev-vdW-DF2": -15.7, "RPBE": -15.2, "ωB97M-V": -20.5}, "spread_in_decades": 4.8}, {"celsius": 250, "log10_per_second": {"r²SCAN+rVV10": -5.0, "HSE06-D3(BJ)": -4.3, "rev-vdW-DF2": -3.6, "RPBE": -3.3, "ωB97M-V": -6.3}, "spread_in_decades": 2.7}, {"celsius": 600, "log10_per_second": {"r²SCAN+rVV10": 1.9, "HSE06-D3(BJ)": 2.4, "rev-vdW-DF2": 2.8, "RPBE": 3.0, "ωB97M-V": 1.2}, "spread_in_decades": 1.6}]}]}, "notes": ["A separate search over sites and conformers found no product of this equation alone that lies more than 0.05 eV below this path's."], "states": {"about": "All of these are r²SCAN+rVV10's, unless a key names another method. An atom's number is its place in the cell, and a bonded neighbour is any atom within about 1.3 times the sum of the covalent radii, which at a saddle can be a mere contact. Energies count from the surface before the step, with any arriving gas far away. An imaginary wavenumber is from DFT's curvature along a direction that the optimiser's model gave, so its size is a lower limit. Stiff vibrations are the harmonic ones above 1300 cm⁻¹, of the atoms around the reacting bonds alone. Bader's charges are left out where their basins were doubtful, and on a slab with covalent bonds between like atoms, where their signs can mislead. Löwdin's are on another scale, and are too positive by the electrons that their orbitals miss, as their mean shows. A slab's gap and edges are those of the whole thin slab at its k-points, surface states and underside included, so they aren't the material's own. Those points omit Γ, so they can overstate even the slab's gap, and serve only to compare states. Where a molecule has no bound empty level, its LUMO is a state of its box. The dipole is the whole cell's, and is positive where its positive end is on top.", "in_order": [{"state": "the surface before the step", "is": "a minimum", "lengths_Å": {"Si55–Ge54": 2.47}, "stiff_vibrations_per_cm": [2043, 3829], "bonded_neighbours_Å": {"Ge54": "H81 1.54, Si43 2.40, Si55 2.47, Ge46 2.44", "Si55": "O82 1.66, Si47 2.35, Si48 2.37, Ge54 2.47"}, "loewdin_charges_e": {"Ge54": 0.0, "Si55": 0.65, "mean of all atoms": 0.04}, "gap_eV": {"r²SCAN+rVV10": 1.48, "HSE06-D3(BJ)": 1.89}, "band_edges_from_the_vacuum_eV": {"r²SCAN+rVV10": {"highest_filled": -4.72, "lowest_empty": -3.24}, "HSE06-D3(BJ)": {"highest_filled": -4.98, "lowest_empty": -3.09}}, "dipole_e_Å": 0.23}, {"state": "the arriving gas", "is": "a molecule of H₂O", "lengths_Å": {"O85–H86": 0.96}, "stiff_vibrations_per_cm": [1642, 3811, 3913], "bonded_neighbours_Å": {"O85": "H86 0.96, H87 0.96", "H86": "O85 0.96"}, "loewdin_charges_e": {"O85": -0.73, "H86": 0.43, "mean of all atoms": 0.04}, "homo_lumo_gap_eV": {"r²SCAN+rVV10": 7.22, "HSE06-D3(BJ)": 7.97}}, {"state": "the adsorbed complex", "is": "a minimum off the path, the lowest that was found with the gas whole, which may lie at another site", "energy_eV": -0.64, "lengths_Å": {"O85–H86": 0.97, "O85–H77": 1.74, "H86–O73": 1.92}, "stiff_vibrations_per_cm": [1655, 2047, 3653, 3744, 3836], "bonded_neighbours_Å": {"O73": "H74 0.96, Si49 1.68", "H77": "O76 0.98", "O85": "H87 0.97, H86 0.97", "H86": "O85 0.97"}, "loewdin_charges_e": {"O73": -0.74, "H77": 0.41, "O85": -0.7, "H86": 0.41, "mean of all atoms": 0.04}, "gap_eV": {"r²SCAN+rVV10": 1.48, "HSE06-D3(BJ)": 1.89}, "dipole_e_Å": 0.12}, {"state": "the path's start", "is": "a minimum", "energy_eV": -0.56, "lengths_Å": {"Si55–O85": 3.73, "Ge54–H86": 3.07, "O85–H86": 0.96, "Si55–Ge54": 2.46}}, {"state": "the saddle", "is": "a saddle", "energy_eV": 0.66, "lengths_Å": {"Si55–O85": 1.9, "Ge54–H86": 2.39, "O85–H86": 0.98, "Si55–Ge54": 3.08}, "angles_deg": {"H86–O85–Si55": 109, "Ge54–Si55–O85": 71, "O85–H86–Ge54": 124, "Si55–Ge54–H86": 50}, "imaginary_wavenumber_per_cm": 160, "stiff_vibrations_per_cm": [1457, 1873, 3378, 3677, 3736], "bonded_neighbours_Å": {"Ge54": "H81 1.57, Si43 2.39, Ge46 2.44", "Si55": "O82 1.69, O85 1.90, Si47 2.35, Si48 2.36", "O85": "H87 0.97, H86 0.98, Si55 1.90", "H86": "O85 0.98"}, "loewdin_charges_e": {"Ge54": -0.25, "Si55": 0.86, "O85": -0.57, "H86": 0.42, "mean of all atoms": 0.04}, "gap_eV": {"r²SCAN+rVV10": 1.47, "HSE06-D3(BJ)": 1.88}, "dipole_e_Å": 0.45}, {"state": "the path's end", "is": "a minimum", "energy_eV": -1.08, "lengths_Å": {"Si55–O85": 1.65, "Ge54–H86": 1.53, "O85–H86": 2.57, "Si55–Ge54": 4.29}, "stiff_vibrations_per_cm": [2015, 2113, 3801, 3813], "bonded_neighbours_Å": {"Ge54": "H86 1.53, H81 1.55, Si43 2.39, Ge46 2.43", "Si55": "O82 1.65, O85 1.65, Si47 2.35, Si48 2.37", "O85": "H87 0.96, Si55 1.65", "H86": "Ge54 1.53"}, "loewdin_charges_e": {"Ge54": 0.17, "Si55": 1.1, "O85": -0.75, "H86": -0.03, "mean of all atoms": 0.04}, "gap_eV": {"r²SCAN+rVV10": 1.56, "HSE06-D3(BJ)": 1.97}, "dipole_e_Å": 0.18}]}, "structures": {"about": "Positions in Å of the reacting groups and the atoms that hold them, with the vacuum along +z. The minima and saddles are r²SCAN+rVV10's. The slab is periodic in its plane, so two bonded atoms may be printed a cell apart.", "the path's start": "Si43 4.10 9.76 13.81; Ge46 1.28 6.96 13.93; Si47 -1.30 9.61 13.90; Si48 1.45 12.36 13.83; Ge54 2.28 8.86 15.07; Si55 0.50 10.57 15.06; H81 2.72 8.55 16.52; O82 0.05 10.90 16.64; O85 0.18 8.17 17.91; H86 1.13 8.28 17.86; H87 -0.16 9.03 17.61", "the saddle": "Si43 4.09 9.72 13.85; Ge46 1.32 6.99 13.94; Si47 -1.32 9.59 13.93; Si48 1.48 12.36 13.81; Ge54 2.29 8.87 15.16; Si55 0.09 11.01 15.15; H81 2.95 8.24 16.44; O82 -0.92 12.13 15.92; O85 0.51 10.58 16.95; H86 1.39 10.14 16.97; H87 0.44 11.36 17.53", "the path's end": "Si43 4.13 9.74 13.84; Ge46 1.31 6.94 13.95; Si47 -1.35 9.65 13.92; Si48 1.42 12.40 13.83; Ge54 3.04 8.10 15.20; Si55 -0.02 11.10 15.19; H81 4.14 7.01 15.31; O82 -0.92 12.10 16.14; O85 0.81 10.11 16.21; H86 2.74 8.47 16.65; H87 1.38 10.53 16.87"}, "run_times": ["search for the step's paths with the learned potential PET-MAD and D3(BJ) (87 atoms): 2,573 s on 16 vCPUs (Intel Xeon).", "starts for a second search with the learned potential PET-MAD and D3(BJ) (87 atoms): 214 s on 8 vCPUs (Intel Xeon).", "searches for saddles and their ends with a learned potential, and not DFT (87 atoms): 100 s on one shared H100.", "r²SCAN+rVV10 relaxation, with the learned potential PET-MAD choosing the steps, 9 runs (84 to 87 atoms): 63 to 450 s each on 16 vCPUs (AMD EPYC, Intel Xeon).", "r²SCAN+rVV10 single point, with a search for lower electronic states, 12 runs (84 to 87 atoms): 86 to 283 s each on 16 vCPUs (AMD EPYC, Intel Xeon, Intel Xeon 6975P-C).", "r²SCAN+rVV10 relaxation of a molecule in the DFT code, with the learned potential PET-MAD choosing the steps (3 atoms): 9 s on 8 vCPUs (AMD EPYC).", "r²SCAN+rVV10 single point of a molecule in the DFT code, with a search for lower electronic states (3 atoms): 13 s on 8 vCPUs (AMD EPYC).", "r²SCAN+rVV10 search for saddles and their ends in the DFT code, with the learned potential PET-MAD choosing the steps (87 atoms): 1,629 s on 16 vCPUs (Intel Xeon).", "search for the lowest product with the learned potential PET-MAD and D3(BJ) (87 atoms): 442 s on 16 vCPUs (AMD EPYC).", "first guesses at the step's saddles with the learned potential PET-MAD and D3(BJ) (87 atoms): 159 s on 16 vCPUs (Intel Xeon).", "relaxations with a learned potential, and not DFT (87 atoms): 39 s on one shared H100.", "checks of the proposed structures with the learned potential PET-MAD and D3(BJ) (87 atoms): 24 s on 8 vCPUs (AMD EPYC).", "rev-vdW-DF2 single point of a molecule in the DFT code, with a search for lower electronic states (3 atoms): 9 s on 8 vCPUs (AMD EPYC).", "RPBE single point of a molecule in the DFT code, with a search for lower electronic states (3 atoms): 6 s on 8 vCPUs (AMD EPYC).", "HSE06-D3(BJ) single point of a molecule in the DFT code, with a search for lower electronic states (3 atoms): 11 s on 8 vCPUs (AMD EPYC).", "ωB97M-V single point of a molecule in the DFT code, with a search for lower electronic states (3 atoms): 30 s on 8 vCPUs (AMD EPYC).", "rev-vdW-DF2 single point, with a search for lower electronic states (84 atoms): 62 s on 16 vCPUs (AMD EPYC).", "RPBE single point, with a search for lower electronic states (84 atoms): 127 s on 16 vCPUs (Intel Xeon).", "HSE06-D3(BJ) single point, with a search for lower electronic states (84 atoms): 725 s on 16 vCPUs (Intel Xeon).", "ωB97M-V single point, with a search for lower electronic states (84 atoms): 2,859 s on 16 vCPUs (AMD EPYC 9755).", "rev-vdW-DF2 single points on 3 structures in the DFT code, with a search for lower electronic states (87 atoms): 197 s on 16 vCPUs (AMD EPYC).", "RPBE single points on 3 structures in the DFT code, with a search for lower electronic states (87 atoms): 271 s on 16 vCPUs (Intel Xeon).", "HSE06-D3(BJ) single points on 3 structures in the DFT code, with a search for lower electronic states (87 atoms): 2,455 s on 16 vCPUs (AMD EPYC 9755).", "ωB97M-V single points on 3 structures in the DFT code, with a search for lower electronic states (87 atoms): 6,735 s on 16 vCPUs (AMD EPYC).", "r²SCAN+rVV10 force constants by finite differences in the DFT code, 4 runs (84 to 87 atoms): 587 to 2,082 s each on 16 vCPUs (AMD EPYC, Intel Xeon).", "r²SCAN+rVV10 force constants by finite differences in the DFT code (3 atoms): 32 s on 8 vCPUs (AMD EPYC)."]}